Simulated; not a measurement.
{"formula": "Cu4NiSi2S7", "space_group": "P1", "property": "band gap and magnetic moments under pressure", "method": {"name": "r²SCAN, from cells of slightly less and more volume with the shape and atoms relaxed, at 0 K", "program": "dft", "known_error": "In our tests of r²SCAN on nine mostly stiff crystals without moments, the gap's dE/d ln V was on average 1.0 eV from the measured one and its dE/dP 7 meV per GPa, though a soft crystal's error per GPa can be many times that, and those tests say nothing of a magnet's slopes."}, "notes": ["The remaining notes are on the crystal's structure and ground state.", "r²SCAN can choose the wrong magnetic order, or give one to a crystal that really has none."], "caution": "Some of these results are doubtful; see the notes after them.", "structure": {"cell": {"a": 5.259, "b": 6.297, "c": 8.149, "alpha": 97.34, "beta": 91.12, "gamma": 114.22}, "sites": [["Cu", "1a", 0, 0, 0], ["Cu", "1a", 0.13, 0.2935, 0.4271], ["Cu", "1a", 0.4179, 0.8525, 0.2955], ["Cu", "1a", 0.5774, 0.1567, 0.7214], ["Ni", "1a", 0.3073, 0.6054, 0.8704], ["Si", "1a", 0.7184, 0.4239, 0.1436], ["Si", "1a", 0.8825, 0.7225, 0.5755], ["S", "1a", 0.0859, 0.7016, 0.0808], ["S", "1a", 0.2361, 0.0014, 0.507], ["S", "1a", 0.4003, 0.3008, 0.9424], ["S", "1a", 0.5589, 0.5693, 0.3618], ["S", "1a", 0.6937, 0.8561, 0.7685], ["S", "1a", 0.8019, 0.1437, 0.2093], ["S", "1a", 0.9748, 0.4462, 0.6494]], "relaxed_in": "r²SCAN", "starting_structure": "a measured one from the Crystallography Open Database"}, "values": {"gap_slope_with_pressure_meV_per_GPa": -9.4, "gap_slope_with_log_volume_eV": 0.83, "least_direct_gap_slope_with_log_volume_eV": 0.52, "log_moment_slope_with_log_volume": 0.27, "hydrostatic_bulk_modulus_GPa": 88.3}, "ground_state": {"method": "r²SCAN", "program": "dft", "energy_above_hull_meV_per_atom": 4, "band_gap_eV": 0.21, "magnetic_order": "antiferromagnetic"}, "notes_on_the_results": {"notes": ["With 1% less and more volume (steps of 0.01 in ln V), and the shape and atoms relaxed, in the same magnetic order, the pressure changes by +0.90 and −0.86 GPa, which is a bulk modulus of 88.3 GPa. Each 1% of volume changes a by 0.31%, b by 0.35% and c by 0.32%, and the angles too.", "The r²SCAN gap changes by −8 meV when squeezed and by +8 meV when stretched, so dE/d ln V is 0.83 eV and dE/dP is −9.4 meV per GPa.", "The least direct gap changes by −5 meV when squeezed and by +5 meV when stretched, so its dE/d ln V is 0.52 eV and its dE/dP is −5.9 meV per GPa.", "The integral of the spin density's size, which is 0.14 μB per atom, changes by −0.28% when squeezed and by +0.27% when stretched, so d ln m/d ln V is 0.27.", "A slope of under 1 eV in the volume is within the method's error, so even its sign is unsure.", "The remaining notes are on the crystal's structure and ground state.", "The crystal's relaxation began in space group C2 with 14 atoms in the primitive cell, and didn't keep that symmetry.", "The pattern of the opposed spins is in doubt, since the order that was lowest in rougher runs seems to lack a change of structure by which the ground state gained.", "Calculated moments can open a gap as narrow as this crystal's in one that is really a metal, as r²SCAN's do in TaSe₂, though a real gap may also be wider."]}, "run_times": {"this_property": ["r²SCAN relaxation in a fixed cell, 9 runs (28 atoms, 96 k-points, spin-polarised): from 98 s (1 step) to 3.5 min (5 steps) on 16 vCPUs (AMD EPYC), summing to 27 min.", "r²SCAN single point with band energies, 3 runs (28 atoms, 96 k-points, bands at 187 k-points, spin-polarised): 3.0 to 3.7 min each on 16 vCPUs (AMD EPYC), summing to 10 min.", "Together these used 9.9 vCPU-hours."]}}